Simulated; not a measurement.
{"formula": "Pd15PtBi4", "space_group": "P4/mmm", "property": "optical response and colour of a metal", "method": {"name": "r²SCAN", "program": "dft", "known_error": "In our tests on 21 metals, its reflectance near 633 nm missed the measured one by 4 percentage points in the median, but by 19 to 28 in copper, TiN and AuAl₂, and in an earlier test by 38 in VN."}, "notes": ["The spectrum is that of independent particles, without local fields or spin–orbit coupling. The free electrons' damping isn't calculated, but taken as 0.1 eV. The transitions between bands are smeared by 0.1 eV, and their lifetimes, which would smooth peaks and dips, are left out.", "A reflectance is a flat surface's at normal incidence, and the colour is that of its mirror reflection in daylight. They and ε are means over polarisations. The film is free-standing and has that mean ε, and the sunlight is AM1.5G. The sphere is far smaller than the wavelength, and a value for a range is a mean over photon energy.", "The lowest plasmon is taken as the first energy at which ε₁ rises through zero with an ε₂ under 2, or under 5 if that zero is sharp."], "structure": {"cell": {"a": 4.064, "c": 20.318}, "sites": [["Pd", "1a", 0, 0, 0], ["Pd", "2e", 0, 0.5, 0.5], ["Pd", "2g", 0, 0, 0.2002], ["Pd", "2g", 0, 0, 0.4004], ["Pd", "4i", 0, 0.5, 0.0938], ["Pd", "4i", 0, 0.5, 0.2979], ["Pt", "1c", 0.5, 0.5, 0], ["Bi", "2h", 0.5, 0.5, 0.187], ["Bi", "2h", 0.5, 0.5, 0.3961]], "relaxed_in": "r²SCAN", "starting_structure": "a calculated one from the Alexandria database"}, "values": {"unscreened_plasma_energy_of_free_electrons_eV": 2.33, "least_unscreened_plasma_energy_over_polarisations_eV": 1.85, "polarisation_of_plasmon_and_onset": "across c", "lowest_plasmon_eV": null, "interband_onset_eV": null, "reflectance_percent": {"450 nm": 64, "550 nm": 66, "633 nm": 66, "650 nm": 65}, "permittivity_at_633_nm": {"ε1": -7.7, "ε2": 35}, "interband_ε2": {"0.5 eV": 91, "0.75 eV": 85, "1 eV": 56, "1.25 eV": 38, "1.5 eV": 34, "2 eV": 34, "3 eV": 12, "5 eV": 6.5}, "plasmonic_quality_−ε1/ε2_at_633_nm": 0.22, "colour_CIELAB": {"L*": 85, "a*": -1, "b*": 2, "C*": 2}, "sunlight_absorbed_by_an_opaque_piece_percent": 35, "daylight_through_a_10_nm_film_percent": 15, "width_of_hyperbolic_range_eV": 0.0, "absorption_of_a_small_sphere_in_water_um2_per_um3": {"400 to 700 nm": 13, "700 to 1350 nm": 3.7}, "mean_interband_ε2_from_800_to_2500_nm": 59}, "ground_state": {"method": "r²SCAN", "program": "dft", "energy_above_hull_meV_per_atom": 15, "magnetic_order": "none"}, "notes_on_the_results": {"notes": ["The free electrons' plasma energy is 2.33 eV (2.5 across c and 1.8 along c). The plasmon is given for light polarised across c, where the crystal conducts best. That polarisation's ε₁ first rises through zero at 0.26 eV, but with an ε₂ of 151 that is too damped to count as a plasmon. That polarisation has no plasmon up to 24 eV.", "For light polarised across c, the ε₂ of the transitions between bands is already over 1 at 0.3 eV, the lowest energy that is looked at, so no onset is given.", "The absorption of a small sphere of it in water has no strong, clear peak between 0.5 and 5 eV, but rises to 72 μm² per μm³ by 5 eV. The sphere's plasmon needs ε₁ near −3.5 and a small ε₂.", "From 1.35 eV to 1.82 eV, ε₁ is negative for one polarisation and positive for another, and that is the widest of several such stretches. But to count as hyperbolic it has to be larger in size than ε₂ in both, and no such range is 0.05 eV wide. Within that stretch it comes nearest at 1.48 eV, where ε is 4.8 + 33i across c and −4.9 + 34i along c.", "The remaining notes are on the crystal's structure and ground state.", "Spin–orbit coupling takes the ground state's density of states at the Fermi level from 0.37 to 0.47 per eV per atom."]}, "run_times": {"this_property": ["r²SCAN single point with independent-particle optics (20 atoms, 256 k-points, 128-point k-mesh for the optics, 358 bands, k·p interpolation between the k-points): 1.8 min on 16 vCPUs (Intel Xeon)."]}}